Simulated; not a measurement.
{"formula": "BaNi3V2O8(OH)2", "space_group": "R-3m", "property": "effective masses", "method": {"name": "r²SCAN+U without spin–orbit coupling or phonons, as the bare bands' conductivity masses, averaged over each edge's carriers at 300 K", "program": "The DFT code and BoltzTraP2 26.3.1"}, "notes": ["A carrier's mass is the harmonic mean over directions.", "The distance to the next band is the least at one k-point, among the states within 0.1 eV of the edge.", "The masses are averaged over magnetic domains.", "The moments are held in their order, which a real crystal may have lost at 300 K. Another order, even of nearly the same energy, can halve or double a heavy mass.", "Values are capped at 50 mₑ. A heavier mass is only rough, and the interpolation's noise can make it far too light.", "These masses can depend strongly on the U, and with the same U two codes differed by a quarter in one of our tests. Real carriers in such a crystal may hop as small polarons, which are left out.", "The remaining notes are on the crystal's structure and ground state.", "In our tests on oxides of divalent Mn or Ni, the gap in r²SCAN with a U was mostly too narrow, by up to 1.8 eV.", "r²SCAN+U can choose the wrong magnetic order, or give one to a crystal that really has none."], "caution": "Some of these results are doubtful; see the notes after them.", "structure": {"cell": {"a": 5.868, "c": 20.981}, "sites": [["Ba", "3a", 0, 0, 0], ["Ni", "9d", 0.5, 0, 0.5], ["V", "6c", 0, 0, 0.4153], ["O", "6c", 0, 0, 0.2123], ["O", "6c", 0, 0, 0.336], ["O", "18h", 0.1632, 0.8368, 0.5593], ["H", "6c", 0, 0, 0.2592]], "relaxed_in": "r²SCAN+U (U = 2.4 eV on Ni and 1 eV on V)", "starting_structure": "a calculated one from the Materials Project"}, "values": {"electron_mass_mₑ": 12, "electron_masses_by_direction_mₑ": {"in the ab plane": 10, "along c": 16}, "electron_density_of_states_mass_mₑ": 8.6, "effective_density_of_conduction_states_at_300_K_per_cm3": 6.3e+20, "distance_to_the_next_conduction_band_of_its_spin_eV": 0.0, "hole_mass_mₑ": 7.5, "hole_masses_by_direction_mₑ": {"in the ab plane": 5.0, "along c": "over 50"}, "hole_density_of_states_mass_mₑ": 9.4, "effective_density_of_valence_states_at_300_K_per_cm3": 7.2e+20, "distance_to_the_next_valence_band_of_its_spin_eV": 0.14}, "ground_state": {"method": "r²SCAN+U", "program": "dft", "energy_above_hull_meV_per_atom": 0, "magnetic_order": "antiferromagnetic"}, "notes_on_the_results": {"notes": ["Holes: 5.04 mₑ in the ab plane and 170 along c, with a harmonic mean of 7.46. Their density-of-states mass, with all bands and valleys, is 9.39 mₑ. At the edge's own wavevector, the next band of its spin lies 0.17 eV lower. Among the states within 0.1 eV of the edge, that vertical distance falls to about 0.14 eV.", "The magnetic cell is twice as large as the crystal's primitive cell. That folds the bands, so the next band can be the same one, brought from another wavevector.", "The remaining notes are on the crystal's structure and ground state.", "The crystal's relaxation began in space group C2/m with 18 atoms in the primitive cell, and ended within 0.03 Å of the higher symmetry of space group R-3m."], "on_the_method": {"known_error": "We have no test on magnets or on bands as narrow as its electrons' and holes', whose masses depend strongly on the functional and the U, and whose real carriers often hop as small polarons."}}, "run_times": {"this_property": ["r²SCAN+U single point with band energies, 7 runs (36 atoms, 96 k-points, spin-polarised): from 66 s (bands at 8 k-points) to 4.2 min (bands at 160 k-points) on 16 vCPUs (AMD EPYC), summing to 23 min.", "BoltzTraP2, band interpolation and Boltzmann transport (36 atoms, 20 bands, 242 irreducible k-points): 10 s on 4 vCPUs (Intel Xeon).", "Together these used 6.1 vCPU-hours."]}}